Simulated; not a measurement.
{"formula": "CaCrTi(PO4)3", "space_group": "R3c", "property": "magnetic ground state among collinear orders", "method": {"name": "r²SCAN+U (U = 1 eV on Cr and 1.4 eV on Ti)", "program": "dft", "known_error": "On oxides and halides with a U in our tests, it told rightly whether a magnet has a net moment or is an antiferromagnet in 158 of 184, missed measured ordered moments by 0.3 μB on average, and gave an order to 10 of 11 that really have none. Its competing phases and elements may have used one too. Put on one zero, their energies agreed within 0.13 meV per atom in nine of ten, but about one magnetic run in fifty ended in another state."}, "notes": ["The moments are spins alone, and a site's is that within a sphere whose radius is about 0.4 of its atom's shortest bond.", "In our tests on oxides, the gap in r²SCAN with a U missed measured ones by 0.5 eV on average, and was about as often too wide as too narrow."], "caution": "Some of these results are doubtful; see the notes after them.", "values": {"magnetic_order": "antiferromagnetic", "kind_of_order_is_decided_in_this_method": true, "net_moment_μB_per_formula_unit": 0.0, "site_moments_μB": {"Cr": [2.39, -2.39]}, "list_of_orders": [{"order": "the ground state's order (spins opposed in all of the Cr–Cr pairs at 6.11 Å)", "energy_meV_per_magnetic_atom": -1.5}, {"order": "spins opposed in 2/3 of the Cr–Cr pairs at 6.11 Å", "energy_meV_per_magnetic_atom": -1.0}, {"order": "spins opposed in half of the Cr–Cr pairs at 6.11 Å", "energy_meV_per_magnetic_atom": -0.8}, {"order": "spins opposed in 1/3 of the Cr–Cr pairs at 6.11 Å", "energy_meV_per_magnetic_atom": -0.5}, {"order": "parallel spins", "energy_meV_per_magnetic_atom": 0}]}, "structure": {"cell": {"a": 8.529, "c": 21.72}, "sites": [["Ca", "6a", 0, 0, 0.0003], ["Cr", "6a", 0, 0, 0.1437], ["Ti", "6a", 0, 0, 0.352], ["P", "18b", 0.0007, 0.2894, 0.2477], ["O", "18b", 0.017, 0.2014, 0.1898], ["O", "18b", 0.0289, 0.1894, 0.9145], ["O", "18b", 0.1523, 0.4719, 0.9733], ["O", "18b", 0.166, 0.4801, 0.2501]], "relaxed_in": "r²SCAN+U (U = 1 eV on Cr and 1.4 eV on Ti)", "starting_structure": "a calculated one from the Materials Project"}, "ground_state": {"method": "r²SCAN+U", "program": "dft", "energy_above_hull_meV_per_atom": 0}, "notes_on_the_results": {"notes": ["By their coarse meshes of k-points, the list's energies can be several meV off.", "Spins are opposed in all of the Cr–Cr pairs at 6.11 Å and in none at 8.53 Å. The spins form alternating (001) layers, 3.6 Å apart. With its spins parallel, the net moment is 3.00 μB per formula unit, which counts the spin outside the spheres too.", "This is the lowest state found from six collinear starts. The list's distances and energies, per Cr, are from rougher runs with fewer k-points, on the structure relaxed from parallel spins. With the full k-points, and relaxed only where that promised a gain, this state lies 1.5 meV per Cr below parallel spins. Relaxing this order promised next to no gain, so its structure is the one to which the parallel start relaxed. The list leaves out the state without moments, which lies at +3346."]}}